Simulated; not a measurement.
{"title": "Later ligand exchange, on amorphous SiO₂ with 4.1 OH per nm²: first MgCp₂ binds at O–H and loses Cp as CpH; and in this step the grafted group loses Cp as CpH to another O–H", "sort": "later ligand exchange", "process": "Steps of this sort occur in a precursor's half-cycle of atomic layer deposition. These molecules and this surface are one of many combinations that were calculated for comparison, and need not be a working process.", "equation": "O–H* + O–Mg(C₅H₅)* → (O)₂Mg* + CpH", "notation": "A star marks what is bound to the surface. The atoms before a grafted atom count the surface's hydrogens that its ligands have taken, and it may be bonded to more. Cp is cyclopentadienyl.", "surface": "amorphous SiO₂ with 4.1 OH per nm², carrying the product of O–H* + MgCp₂ → O–Mg(C₅H₅)* + CpH. Its Mg atom is bonded to one O and one OH of the face's own", "molecules": ["MgCp₂, bis(cyclopentadienyl)magnesium", "CpH, cyclopentadiene"], "series": [{"series": "on several surfaces: first MgCp₂ binds at X–H and loses Cp as CpH; and in this step the grafted group loses Cp as CpH to another X–H", "what_changes": "the surface", "here": "amorphous SiO₂ with 4.1 OH per nm²"}, {"series": "on amorphous SiO₂ with 4.1 OH per nm²: first M(C₅H₅)₂ binds at O–H and loses Cp as CpH; and in this step the grafted group loses Cp as CpH to another O–H", "what_changes": "the central atom M", "here": "Mg"}, {"series": "on amorphous SiO₂ with 4.1 OH per nm²: first MgL₂ binds at O–H and loses L as HL; and in this step the grafted group loses L as HL to another O–H", "what_changes": "the ligand L", "here": "Cp"}, {"series": "on amorphous SiO₂ with 4.1 OH per nm²: MgCp₂ loses one Cp after another, the first as it arrives from the gas", "what_changes": "the number of ligands already lost", "here": 1}], "method": {"slab": "The slab was cut from a glass that the learned potential PET-MAD-S 1.6 quenched from the melt, and that r²SCAN+rVV10 relaxed to zero stress. Its lower part is held, and the cut bonds there are capped with H or OH. That potential chose which silanols to condense, and annealed the top, and r²SCAN+rVV10 then chose among several forms. This is one patch of 1.5 nm² of one glass, whose sites differ from each other and from other patches'. It has strained small rings, and hollows about 5 Å deep. The first exchange was kept to silanols with another Si's within 3.2 Å, so that a second is in reach. For this record DFT relaxed all but the 34 held atoms of the slab's 111 (MgSi₂₉C₅H₁₆O₆₀), in a periodic cell of 12.05 by 12.04 Å at 91° (1.45 nm²) that is 25 Å high.", "dft": "Plane-wave PAW DFT in our DFT code, with a cutoff of 540 eV (around which the plane waves fade out), the Γ point alone, Gaussian smearing of 0.01 eV and a dipole correction. Each gas is one molecule in a box, at the same cutoff. Structures were converged on r²SCAN+rVV10's own forces, to 0.03 eV/Å unless a doubt says otherwise, by our optimiser, in which a learned potential only chooses the next point. Each energy is then a single point with a search for lower electronic states, magnetic ones included. The values in HSE06-D3(BJ), rev-vdW-DF2, RPBE and ωB97M-V are such single points on r²SCAN+rVV10's structures, and not those methods' own minima or saddles. RPBE has no dispersion term, so can put a state that dispersion binds, as it does a large adsorbed molecule, far too high.", "search": "Paths were searched with the potential PET-MAD (PET-MAD-S 1.6, learned from r²SCAN without spin), with D3(BJ) added. From 6 choices of reacting atoms it relaxed 213 poses with the bonds half made, tried to climb from 32 of them to saddles, and drove the bonds from 20 other starts, and found 52 paths, repeats included. The choices were of these sorts: at an OH bonded to one Mg and one Si, with that group's own hydrogen; at an OH bonded to one Si, with that group's own hydrogen; at an OH bonded to one Mg and one Si, with the proton of a neighbour, an OH bonded to one Si. A second learned potential made 173 further searches for saddles. The path that is given began as the second potential's proposal. 7 of the lowest paths were then tried in DFT. The record gives one that runs downhill from the gas if there is one, and otherwise the lowest, preferring those without side reactions. Each saddle has a negative curvature in DFT, and was followed down on both sides. A lower path, or another reaction altogether, may exist.", "zero_point_terms": "They are harmonic, from the vibrations of 14 atoms at and around the reacting bonds, with all the others held. Each is for r²SCAN+rVV10's own states, and needn't suit a method whose value is between others."}, "known_errors": ["This sort of step missed our check against measurements. Against 4 measured apparent activation energies, of silanes with silica's OH and of water with Al–CH₃, with zero-point terms added, r²SCAN+rVV10 was off by 0.27 eV on average (31% of their mean size), and too low in 2. On the same structures the error was 0.26 eV (30%) in HSE06-D3(BJ), 0.28 eV (33%) in rev-vdW-DF2, 0.48 eV (56%) in RPBE. Of 5 differences over 0.3 eV between those cases, r²SCAN+rVV10 had the right sign in 3, and was off by 0.45 eV (55%) on average. One reference was measured in supercritical CO₂, and one is our slope through two measured rates. No barrier of a metal precursor, or on a nitride, was checked. As a rough test of energies, one molecule's ligand exchanges in r²SCAN+rVV10 released this share of a whole cycle's measured heat, which includes the film's condensation: 72% for Al₂O₃.", "In 97 random steps of this kind, searched with one potential, a second search with twice the tries found a path more than 0.1 eV lower, or one with no barrier, in 16, where barriers averaged 0.9 eV. Three slower ones hadn't ended, and neither search can find a mechanism that wasn't among its routes.", "On our structures, mostly of non-metals, VASP's single points repeated 133 of r²SCAN+rVV10's barriers to 0.008 eV on average (1% of their mean size), and 159 reaction energies to 0.012 eV (1%). A finer k-mesh moved such values by under 0.01 eV on average (under 1%), and by 0.17 eV at most.", "Energies are electronic ones, extrapolated to no smearing, with no zero-point, thermal or entropy terms and no spin–orbit coupling. They hold for this slab and coverage, and the slab's size wasn't varied for this case."], "doubts": ["Some of these results are doubtful; see the notes after them."], "reacting_bonds": {"site_and_mechanism": "at an OH bonded to one Mg and one Si, with that group's own hydrogen", "bonds_to_form": ["H98–C102"], "bonds_to_break": ["O96–H98"], "bonds_free_to_break_or_stay": ["Mg101–C102", "Mg101–C103", "Mg101–C104", "Mg101–C105", "Mg101–C106"]}, "outcome": "One saddle was found on the path. The path's largest rise is from the surface before the step to the products apart.", "values": [{"quantity": "barrier", "definition": "The energy of the saddle less that of the surface before the step. The path itself starts 0.07 eV above the latter, and no barrier between those two was calculated.", "eV": {"r²SCAN+rVV10": 0.59, "HSE06-D3(BJ)": 0.69, "rev-vdW-DF2": 0.48, "RPBE": 0.63, "ωB97M-V": 0.75}, "agreement": "The slab's 4 methods with dispersion span 0.27 eV, or 46% of r²SCAN+rVV10's value.", "zero_point_term_to_add_eV": {"r²SCAN+rVV10": -0.13}}, {"quantity": "reverse barrier", "definition": "The energy of the saddle less that of the path's end.", "eV": {"r²SCAN+rVV10": 0.4, "HSE06-D3(BJ)": 0.46, "rev-vdW-DF2": 0.38, "RPBE": 0.42, "ωB97M-V": 0.66}, "agreement": "The slab's 4 methods with dispersion span 0.28 eV, or 70% of r²SCAN+rVV10's value.", "zero_point_term_to_add_eV": {"r²SCAN+rVV10": -0.13}}, {"quantity": "largest rise", "definition": "Each method's own largest rise from one state to a later one, between the reactants and the products, among the states that it calculated. In r²SCAN+rVV10 it's from the surface before the step to the products apart.", "eV": {"r²SCAN+rVV10": 1.54, "HSE06-D3(BJ)": 1.58, "rev-vdW-DF2": 1.31, "RPBE": 0.68, "ωB97M-V": 1.49}, "agreement": "The slab's 4 methods with dispersion span 0.27 eV, or 18% of r²SCAN+rVV10's value.", "zero_point_term_to_add_eV": {"r²SCAN+rVV10": -0.05}}, {"quantity": "reaction energy", "definition": "The energy of the products apart less that of the surface before the step. It's negative where the step releases energy. The surface after was relaxed from this path's end, and may not be in its lowest form.", "eV": {"r²SCAN+rVV10": 1.54, "HSE06-D3(BJ)": 1.58, "rev-vdW-DF2": 1.31, "RPBE": 0.68, "ωB97M-V": 1.49}, "agreement": "The slab's 4 methods with dispersion agree on the sign, and span 0.27 eV, or 18% of r²SCAN+rVV10's value. RPBE, without dispersion, has the same sign as r²SCAN+rVV10.", "zero_point_term_to_add_eV": {"r²SCAN+rVV10": -0.05}}, {"quantity": "reaction energy to the lowest product found", "definition": "The same equation's energy, to the lowest product found, which DFT relaxed from a like state that this or another case had reached on the same face. This case's series take this value. In it O94 is bonded to H100 and Si72; O96 is bonded to H98, Si72 and Mg101; H98 is bonded to O96; Mg101 is bonded to O99, O97 and O96.", "eV": {"r²SCAN+rVV10": 0.82, "HSE06-D3(BJ)": 0.9, "rev-vdW-DF2": 0.66, "RPBE": 0.15, "ωB97M-V": 0.77}, "agreement": "The slab's 4 methods with dispersion agree on the sign, and span 0.24 eV, or 29% of r²SCAN+rVV10's value. RPBE, without dispersion, has the same sign as r²SCAN+rVV10."}, {"quantity": "reaction energy before anything leaves", "definition": "The energy of the path's end less that of the surface before the step.", "eV": {"r²SCAN+rVV10": 0.19, "HSE06-D3(BJ)": 0.23, "rev-vdW-DF2": 0.09, "RPBE": 0.22, "ωB97M-V": 0.09}, "agreement": "The slab's 4 methods with dispersion agree on the sign, and span 0.14 eV, or 74% of r²SCAN+rVV10's value. RPBE, without dispersion, has the same sign as r²SCAN+rVV10.", "zero_point_term_to_add_eV": {"r²SCAN+rVV10": 0.0}}, {"quantity": "desorption energy of what leaves", "definition": "The energy of the products apart less that of the path's end. It includes the surface's relaxation afterwards, and no barrier to it was searched for.", "eV": {"r²SCAN+rVV10": 1.35, "HSE06-D3(BJ)": 1.35, "rev-vdW-DF2": 1.22, "RPBE": 0.46, "ωB97M-V": 1.4}, "agreement": "The slab's 4 methods with dispersion agree on the sign, and span 0.18 eV, or 13% of r²SCAN+rVV10's value. RPBE, without dispersion, has the same sign as r²SCAN+rVV10.", "zero_point_term_to_add_eV": {"r²SCAN+rVV10": -0.05}}], "rate_constants": {"about": "log₁₀ of rates in s⁻¹ over one saddle at one site, by harmonic transition-state theory. Each takes its method's energies, and r²SCAN+rVV10's quantum vibrations of the atoms that the zero-point terms cover, with those under 50 cm⁻¹ raised to that. The spread is that of the methods with dispersion. It isn't the whole error, since tunnelling, other paths, anharmonic motion and the other atoms' entropy are left out. None is given where a barrier is too low for the theory, or from a molecule that the method binds by under 3kT. They haven't been checked against measurements, and aren't rates of growth or etching.", "tables": [{"of": "From the surface before the step over the saddle. The products lie above this saddle, so the whole step can be far slower.", "rates": [{"celsius": 100, "log10_per_second": {"r²SCAN+rVV10": 6.4, "HSE06-D3(BJ)": 5.1, "rev-vdW-DF2": 7.9, "RPBE": 5.8, "ωB97M-V": 4.2}, "spread_in_decades": 3.7}, {"celsius": 200, "log10_per_second": {"r²SCAN+rVV10": 7.7, "HSE06-D3(BJ)": 6.7, "rev-vdW-DF2": 8.9, "RPBE": 7.3, "ωB97M-V": 6.0}, "spread_in_decades": 2.9}, {"celsius": 300, "log10_per_second": {"r²SCAN+rVV10": 8.6, "HSE06-D3(BJ)": 7.8, "rev-vdW-DF2": 9.6, "RPBE": 8.2, "ωB97M-V": 7.2}, "spread_in_decades": 2.4}, {"celsius": 400, "log10_per_second": {"r²SCAN+rVV10": 9.2, "HSE06-D3(BJ)": 8.5, "rev-vdW-DF2": 10.1, "RPBE": 8.9, "ωB97M-V": 8.0}, "spread_in_decades": 2.1}]}, {"of": "Backwards from the path's end over the saddle. The molecule can desorb instead, so this doesn't rank gases by how readily they react.", "rates": [{"celsius": 100, "log10_per_second": {"r²SCAN+rVV10": 8.8, "HSE06-D3(BJ)": 8.0, "rev-vdW-DF2": 9.0, "RPBE": 8.6, "ωB97M-V": 5.4}, "spread_in_decades": 3.6}, {"celsius": 200, "log10_per_second": {"r²SCAN+rVV10": 9.6, "HSE06-D3(BJ)": 9.0, "rev-vdW-DF2": 9.8, "RPBE": 9.5, "ωB97M-V": 6.9}, "spread_in_decades": 2.9}, {"celsius": 300, "log10_per_second": {"r²SCAN+rVV10": 10.1, "HSE06-D3(BJ)": 9.6, "rev-vdW-DF2": 10.3, "RPBE": 10.0, "ωB97M-V": 7.9}, "spread_in_decades": 2.4}, {"celsius": 400, "log10_per_second": {"r²SCAN+rVV10": 10.5, "HSE06-D3(BJ)": 10.1, "rev-vdW-DF2": 10.7, "RPBE": 10.4, "ωB97M-V": 8.6}, "spread_in_decades": 2.1}]}]}, "states": {"about": "All of these are r²SCAN+rVV10's, unless a key names another method. An atom's number is its place in the cell, and a bonded neighbour is any atom within about 1.3 times the sum of the covalent radii, which at a saddle can be a mere contact. Energies count from the surface before the step, with any arriving gas far away. An imaginary wavenumber is from DFT's curvature along a direction that the optimiser's model gave, so its size is a lower limit. A slab's gap and edges are those of the whole thin slab at its k-points, surface states and underside included, so they aren't the material's own. Where a molecule has no bound empty level, its LUMO is a state of its box. The dipole is the whole cell's, and is positive where its positive end is on top.", "in_order": [{"state": "the surface before the step", "is": "a minimum", "energy_eV": 0.0, "lengths_Å": {"H98–C102": 4.38, "O96–H98": 0.98, "Mg101–C102": 2.33, "Mg101–C103": 2.32, "Mg101–C104": 2.32, "Mg101–C105": 2.31, "Mg101–C106": 2.32}, "bonded_neighbours_Å": {"O96": "H98 0.98, Si72 1.64, Mg101 2.03", "H98": "O96 0.98", "Mg101": "O97 1.92, O96 2.03, C105 2.31, C104 2.32, C103 2.32, C106 2.32, C102 2.33", "C102": "H107 1.08, C106 1.42, C103 1.42, Mg101 2.33", "C103": "H108 1.08, C104 1.42, C102 1.42, Mg101 2.32", "C104": "H109 1.08, C103 1.42, C105 1.42, Mg101 2.32", "C105": "H110 1.08, C104 1.42, C106 1.42, Mg101 2.31", "C106": "H111 1.08, C102 1.42, C105 1.42, Mg101 2.32"}, "bader_charges_e": {"O96": -1.51, "H98": 0.65, "Mg101": 1.74, "C102": -0.2, "C103": -0.2, "C104": -0.19, "C105": -0.23, "C106": -0.21}, "gap_eV": {"r²SCAN+rVV10": 4.12, "HSE06-D3(BJ)": 4.77}, "band_edges_from_the_vacuum_eV": {"r²SCAN+rVV10": {"highest_filled": -5.89, "lowest_empty": -1.77}, "HSE06-D3(BJ)": {"highest_filled": -6.33, "lowest_empty": -1.56}}, "dipole_e_Å": -0.35}, {"state": "the path's start", "is": "a minimum", "energy_eV": 0.07, "lengths_Å": {"H98–C102": 2.76, "O96–H98": 0.96, "Mg101–C102": 2.39, "Mg101–C103": 2.37, "Mg101–C104": 2.35, "Mg101–C105": 2.34, "Mg101–C106": 2.35}}, {"state": "the saddle", "is": "a saddle", "energy_eV": 0.59, "lengths_Å": {"H98–C102": 1.35, "O96–H98": 1.32, "Mg101–C102": 2.76, "Mg101–C103": 2.65, "Mg101–C104": 2.37, "Mg101–C105": 2.37, "Mg101–C106": 2.64}, "angles_deg": {"O96–H98–C102": 161, "Mg101–C102–H98": 51}, "imaginary_wavenumber_per_cm": 997, "bonded_neighbours_Å": {"O96": "Si72 1.61, Mg101 1.91", "H98": "C102 1.35, Mg101 2.17", "Mg101": "O97 1.85, O96 1.91, H98 2.17, C105 2.37, C104 2.37, C106 2.64, C103 2.65", "C102": "H107 1.09, H98 1.35, C103 1.45, C106 1.45", "C103": "H108 1.08, C104 1.39, C102 1.45, Mg101 2.65", "C104": "H109 1.08, C103 1.39, C105 1.45, Mg101 2.37", "C105": "H110 1.08, C106 1.38, C104 1.45, Mg101 2.37", "C106": "H111 1.08, C105 1.38, C102 1.45, Mg101 2.64"}, "bader_charges_e": {"O96": -1.56, "H98": 0.41, "Mg101": 1.75, "C102": -0.21, "C103": -0.1, "C104": -0.22, "C105": -0.2, "C106": -0.09}, "gap_eV": {"r²SCAN+rVV10": 4.71, "HSE06-D3(BJ)": 5.53}, "dipole_e_Å": -0.09}, {"state": "the path's end", "is": "a minimum", "energy_eV": 0.19, "lengths_Å": {"H98–C102": 1.1, "O96–H98": 2.35, "Mg101–C102": 2.9, "Mg101–C103": 2.7, "Mg101–C104": 2.46, "Mg101–C105": 2.46, "Mg101–C106": 2.7}, "bonded_neighbours_Å": {"O96": "Si72 1.58, Mg101 1.83", "H98": "C102 1.10", "Mg101": "O96 1.83, O97 1.85, C105 2.46, C104 2.46, C106 2.70, C103 2.70", "C102": "H98 1.10, H107 1.10, C106 1.49, C103 1.49", "C103": "H108 1.08, C104 1.36, C102 1.49, Mg101 2.70", "C104": "H109 1.08, C103 1.36, C105 1.47, Mg101 2.46", "C105": "H110 1.08, C106 1.36, C104 1.47, Mg101 2.46", "C106": "H111 1.08, C105 1.36, C102 1.49, Mg101 2.70"}, "bader_charges_e": {"O96": -1.67, "H98": 0.12, "Mg101": 1.75, "C102": -0.03, "C103": -0.1, "C104": -0.16, "C105": -0.15, "C106": -0.07}, "gap_eV": {"r²SCAN+rVV10": 4.07, "HSE06-D3(BJ)": 5.07}, "dipole_e_Å": 0.02}, {"state": "the surface after the step", "is": "a minimum", "bonded_neighbours_Å": {"O96": "Si72 1.57, Mg101 1.86", "Mg101": "O96 1.86, O97 1.88, O63 2.17, Si74 2.65, Si72 2.70"}, "bader_charges_e": {"O96": -1.66, "Mg101": 1.76}, "gap_eV": {"r²SCAN+rVV10": 5.33, "HSE06-D3(BJ)": 6.41}, "band_edges_from_the_vacuum_eV": {"r²SCAN+rVV10": {"highest_filled": -7.53, "lowest_empty": -2.2}, "HSE06-D3(BJ)": {"highest_filled": -8.43, "lowest_empty": -2.02}}, "dipole_e_Å": -0.58, "other_bonds_since_the_reactants": "O63–Mg101 formed"}, {"state": "the leaving gas", "is": "a molecule of C₅H₆", "lengths_Å": {"H98–C102": 1.1}, "bonded_neighbours_Å": {"H98": "C102 1.10", "C102": "H107 1.10, H98 1.10, C103 1.50, C106 1.50", "C103": "H108 1.08, C104 1.35, C102 1.50", "C104": "H109 1.08, C103 1.35, C105 1.46", "C105": "H110 1.08, C106 1.35, C104 1.46", "C106": "H111 1.08, C105 1.35, C102 1.50"}, "bader_charges_e": {"H98": 0.03, "C102": 0.02, "C103": -0.05, "C104": -0.04, "C105": -0.04, "C106": -0.05}, "homo_lumo_gap_eV": {"r²SCAN+rVV10": 4.15, "HSE06-D3(BJ)": 5.0}}]}, "structures": {"about": "Positions in Å of the reacting groups and the atoms that hold them, with the vacuum along +z. The slab is periodic in its plane, so two bonded atoms may be printed a cell apart. The minima and saddles are r²SCAN+rVV10's.", "the path's start": "Si72 8.52 6.70 14.68; O96 7.35 6.18 15.76; O97 7.26 3.11 16.00; H98 6.91 6.93 16.18; Mg101 6.09 4.57 15.92; C102 4.30 6.15 15.74; C103 4.18 5.48 16.99; C104 3.93 4.11 16.72; C105 3.92 3.92 15.32; C106 4.16 5.18 14.71; H107 4.44 7.21 15.59; H108 4.20 5.95 17.96; H109 3.79 3.33 17.46; H110 3.77 2.99 14.80; H111 4.21 5.38 13.65", "the saddle": "Si72 8.46 6.70 14.68; O96 7.31 6.24 15.71; O97 7.34 2.93 16.10; H98 6.06 6.64 15.56; Mg101 6.46 4.56 16.03; C102 4.72 6.64 15.56; C103 4.48 6.10 16.88; C104 4.21 4.74 16.76; C105 4.20 4.40 15.35; C106 4.46 5.55 14.63; H107 4.56 7.68 15.31; H108 4.55 6.66 17.80; H109 4.01 4.06 17.58; H110 4.00 3.42 14.94; H111 4.53 5.63 13.55", "the path's end": "Si72 8.44 6.71 14.70; O96 7.32 6.28 15.72; O97 7.29 2.93 16.10; H98 5.12 7.12 15.72; Mg101 6.56 4.62 15.95; C102 4.29 6.40 15.74; C103 4.26 5.57 16.98; C104 4.23 4.26 16.64; C105 4.28 4.15 15.17; C106 4.34 5.40 14.64; H107 3.38 7.01 15.66; H108 4.23 5.97 17.99; H109 4.18 3.41 17.31; H110 4.26 3.21 14.62; H111 4.38 5.65 13.59"}, "notes_on_the_results": {"doubts": ["This path's product lies 0.7 eV above the lowest that was found in r²SCAN+rVV10, so the rise to it is this path's alone, and the step's may be far lower."]}, "run_times": ["search for the lowest product with the learned potential PET-MAD and D3(BJ), 2 runs (111 to 122 atoms): 863 to 1,050 s each on 16 vCPUs (AMD EPYC).", "first guesses at the step's saddles with the learned potential PET-MAD and D3(BJ), 2 runs (111 to 122 atoms): 822 to 868 s each on 16 vCPUs (AMD EPYC).", "relaxations with a learned potential, and not DFT, 2 runs (100 to 111 atoms): 16 to 77 s each on one shared H100.", "checks of the proposed structures with the learned potential PET-MAD and D3(BJ), 3 runs (111 to 122 atoms): 77 to 223 s each on 8 vCPUs (AMD EPYC, Intel Xeon).", "r²SCAN+rVV10 relaxation in our DFT code, with the learned potential PET-MAD choosing the steps, 13 runs (100 to 111 atoms): 32 to 133 s each on 16 vCPUs (AMD EPYC).", "r²SCAN+rVV10 single point in our DFT code, with a search for lower electronic states, 18 runs (100 to 111 atoms): 40 to 215 s each on 16 vCPUs (AMD EPYC).", "r²SCAN+rVV10 relaxation of a molecule in our DFT code, with the learned potential PET-MAD choosing the steps, 3 runs (11 to 21 atoms): 25 to 40 s each on 8 vCPUs (AMD EPYC).", "r²SCAN+rVV10 single point of a molecule in our DFT code, with a search for lower electronic states, 3 runs (11 to 21 atoms): 48 to 51 s each on 8 vCPUs (AMD EPYC).", "search for the step's paths with the learned potential PET-MAD and D3(BJ) (111 atoms): 3,870 s on 16 vCPUs (AMD EPYC).", "searches for saddles and their ends with a learned potential, and not DFT, 3 runs (111 atoms): 13 to 140 s each on one shared H100.", "turning groups about their bonds, with no energies: 3 s on 4 vCPUs (AMD EPYC).", "r²SCAN+rVV10 search for saddles and their ends in our DFT code, with the learned potential PET-MAD choosing the steps (111 atoms): 2,253 s on 16 vCPUs (AMD EPYC).", "rev-vdW-DF2 single point in our DFT code, with a search for lower electronic states, 2 runs (100 to 111 atoms): 31 to 47 s each on 16 vCPUs (AMD EPYC, Intel Xeon).", "RPBE single point in our DFT code, with a search for lower electronic states, 2 runs (100 to 111 atoms): 22 to 26 s each on 16 vCPUs (AMD EPYC).", "HSE06-D3(BJ) single point in our DFT code, with a search for lower electronic states (100 atoms): 13 s on one H100.", "ωB97M-V single point in our DFT code, with a search for lower electronic states (100 atoms): 24 s on one H100.", "rev-vdW-DF2 single point of a molecule in our DFT code, with a search for lower electronic states (11 atoms): 29 s on 8 vCPUs (AMD EPYC).", "RPBE single point of a molecule in our DFT code, with a search for lower electronic states (11 atoms): 11 s on 8 vCPUs (AMD EPYC).", "HSE06-D3(BJ) single point of a molecule in our DFT code, with a search for lower electronic states (11 atoms): 28 s on 8 vCPUs (AMD EPYC).", "ωB97M-V single point of a molecule in our DFT code, with a search for lower electronic states (11 atoms): 100 s on 8 vCPUs (AMD EPYC).", "HSE06-D3(BJ) single point in our DFT code, with a search for lower electronic states (111 atoms): 17 s on one H200.", "ωB97M-V single point in our DFT code, with a search for lower electronic states (111 atoms): 21 s on one H200.", "rev-vdW-DF2 single points on 3 structures in our DFT code, with a search for lower electronic states (111 atoms): 127 s on 16 vCPUs (AMD EPYC).", "RPBE single points on 3 structures in our DFT code, with a search for lower electronic states (111 atoms): 110 s on 16 vCPUs (AMD EPYC).", "HSE06-D3(BJ) single points on 3 structures in our DFT code, with a search for lower electronic states (111 atoms): 43 s on one H200.", "ωB97M-V single points on 3 structures in our DFT code, with a search for lower electronic states (111 atoms): 70 s on one H200.", "r²SCAN+rVV10 force constants by finite differences in our DFT code, 4 runs (100 to 111 atoms): 115 to 846 s each on 16 vCPUs (AMD EPYC).", "r²SCAN+rVV10 force constants by finite differences in our DFT code (11 atoms): 238 s on 8 vCPUs (AMD EPYC)."]}